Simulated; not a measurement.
{"formula": "PdGeF6", "space_group": "R-3", "property": "orbital make-up of the electronic states", "method": {"name": "r²SCAN, with Löwdin's projections of the states", "program": "our DFT code", "known_error": "In our tests on 61 crystals, our DFT code and VASP agreed within 0.05 eV on a centre and 1 point on a share nine times in ten, but another choice of orbitals often changes a share by 10 to 60% of itself, and typically moves a centre by 0.1 eV, or by 0.3 for an early metal's d and 0.7 for a metal's p."}, "notes": ["Our DFT code projects the states on free atoms' orbitals, made orthogonal by Löwdin's method, and our own script averages over energy, so counts and shares are approximate.", "A shell's centre is the mean energy of the middle 80% of its filled states, over all its element's atoms, and its marks are the means around their 10% and 90% points. Its count includes its share of the bonds, so a formally empty shell has one too.", "What a shell has below the lowest energy that is counted, as in the 2s bands of N, O and F, is left out, so its count can be short.", "Energies are from the valence-band top, and states are counted down to −12 eV, or −17 for Ge 4s. A shell may have gaps between its marks, so its centre is a mean and needn't be a level. Weight in a distant band can pull a mark far out, and the centre too.", "The shares of the highest filled and the lowest empty state are means over any states that are degenerate with them. Those within 0.3 eV can differ, since a flatter band nearby can outweigh that state.", "The rest of the states lies in shells that aren't named, such as most elements' outer s, or in no orbital, as between the atoms. Most metals' empty p shells aren't projected on, so their neighbours' counts and shares take in part of that weight.", "The remaining notes are on the crystal's structure and ground state.", "r²SCAN can choose the wrong magnetic order, or give one to a crystal that really has none."], "caution": "The crystal's structure or ground state is in some doubt; see the notes after the results.", "values": {"filled_shells": {"Pd 4d": {"electrons_per_atom": 8.2, "centre_eV": -1.15, "lower_mark_eV": -4.5, "upper_mark_eV": -0.1}, "Ge 4s": {"electrons_per_atom": 0.5, "centre_eV": -8.36, "lower_mark_eV": -8.4, "upper_mark_eV": -7.3}, "Ge 4p": {"electrons_per_atom": 0.7, "centre_eV": -5.54, "lower_mark_eV": -6.1, "upper_mark_eV": -3.2}, "F 2p": {"electrons_per_atom": 5.6, "centre_eV": -3.43, "lower_mark_eV": -6.0, "upper_mark_eV": -1.8}}, "shares_within_0.3_eV_of_the_valence_band_top_percent": {"Pd 4d": 70, "F 2p": 28, "the rest": 2}, "shares_within_0.3_eV_of_the_conduction_band_bottom_percent": {"Pd 4d": 78, "F 2p": 17, "Ge 4s": 1, "the rest": 4}, "shares_of_the_highest_filled_state_percent": {"Pd 4d": 62, "F 2p": 35, "the rest": 3}, "shares_of_the_lowest_empty_state_percent": {"Pd 4d": 77, "F 2p": 16, "Ge 4s": 2, "the rest": 5}}, "structure": {"cell": {"a": 5.009, "c": 13.786}, "sites": [["Pd", "3a", 0, 0, 0], ["Ge", "3b", 0, 0, 0.5], ["F", "18f", -0.0012, 0.2935, 0.5754]], "relaxed_in": "r²SCAN", "starting_structure": "a calculated one, made by putting other elements into a structure from the Materials Project or the Crystallography Open Database and relaxing it with the learned potential PET-OMat"}, "ground_state": {"method": "r²SCAN", "program": "our DFT code", "energy_above_hull_meV_per_atom": 0, "magnetic_order": "antiferromagnetic"}, "notes_on_the_results": {"notes": ["The remaining notes are on the crystal's structure and ground state.", "Without a U, the gap in r²SCAN of a compound with moments on an open d shell can be several times too narrow."]}, "run_times": {"this_property": ["Our DFT code, r²SCAN single point with density of states (16 atoms, 6×6×6 k-mesh, 13×13×13 k-mesh for the density of states, spin-polarised): 36 s on 16 vCPUs (AMD EPYC)."]}}